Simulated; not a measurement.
{"property": "formation energy and charge levels of a defect in a 2D semiconductor or insulator", "host": "monolayer HfS₂ (1T)", "formula": "HfS2", "defect": "an adatom of Nb", "symbol": "Nb_ad", "series": ["Adatoms on monolayer HfS₂, with what is put in changing", "Monolayers with Nb as an adatom, with the host changing"], "method": "Plane-wave PAW DFT in our DFT code, on a free-standing monolayer that repeats only in its plane, with no symmetry and no vibrations. r²SCAN+rVV10 made 94 rough relaxations in a cell of 36 sites at one k-point, from different sites, remade bonds, random moves and net spins, and from the lowest neutral shapes among 120 relaxations in a learned potential. The search had no starts from the learned potential PET-MAD. In 3,051 other cases its starts gave a neutral form over 0.1 eV (4% of a typical gap) below the other first starts' in 1.0%, and such a form of another defect in 2.4%. That test covered only neutral states. r²SCAN+rVV10 relaxed the lowest few at each charge in the main cell of 108 sites at Γ, and HSE06, which has no dispersion here, relaxed the lowest few of those, and each charge's shape at the next. r²SCAN+rVV10 also tried HSE06's lowest. rev-vdW-DF2 relaxed only r²SCAN+rVV10's lowest, or failing that HSE06's. Each of these three functionals has its own lattice, which is held. Forces were brought under 0.025 eV/Å. The charges from −2 to +2 were tried. The screened hybrid is a single point on HSE06's structure. It is r²SCAN with a share of exact exchange that follows the sheet's calculated screening, from 10% at short range to 100% at long range. Spin–orbit coupling is only in the values that name it, which are single points with any moment along the normal. Each listed charge's lowest state in the main cell was tested by our DFT code's search for lower electronic states. A charged cell is corrected to a lone defect by our own form of the dielectric-slab correction (after Komsa and others, Phys. Rev. X 4, 031044), with r²SCAN+rVV10's static polarisabilities and the far atoms' potentials.", "lab_check_and_known_error": "This kind missed its lab check for levels, sites and ionisation energies, and passed it for the type of doping. The levels were measured by tunnelling in Mo and W dichalcogenides on substrates, while these sheets are free, and are themselves uncertain by 0.1 to 0.35 eV. With spin–orbit shifts added, HSE06's one-electron levels missed 21 measured depths by 0.30 eV on average (14% of the gap, against a mark of 10%), mostly by being shallower, and ordered 87% of clearly different pairs rightly. Its charge transition levels missed 12 by 0.29 eV (15%), the screened hybrid's by 0.27 (14%), and both ordered only 55% rightly. HSE06 had the measured type of doping in 24 of 26 cases, and the site, shape or spin in 10 of 14, some of them measured on thicker crystals, and two hosts' ionisation energies missed by 3% on average. Before doubtful measurements were set aside those were 25 of 29, 10 of 15 and, for three hosts, 6%. No formation energy was checked against a measurement. In r²SCAN+rVV10, and mostly in Mo and W dichalcogenides, a cell about twice as large moved formation energies and levels by 0.02 eV on average (under 1% of the mean energy or gap), though a shallow carrier's can move by 0.2. In that functional VASP repeated 49 formation energies to 0.02 eV on average (0.7% of their mean size), and 99 levels to under 0.01 eV (0.3% of the gap). In 59 cases from across this kind, a search with three times the starts found an HSE06 state that was over 0.1 eV lower (4% of a typical gap) at 10 of 195 charges, by up to 0.85 eV, though at none in a Mo or W dichalcogenide.", "definitions": "A defect counts as named while its guests stay near their sites and no other atom leaves its own by most of a bond. Other defects of the same atoms, such as swaps, weren't searched in full. Charge transition levels are thermodynamic, between the lowest shapes and spins found at each charge, and include the weakly screened energy of charging a sheet in vacuum. Of the band gaps, only the screened hybrid's and G₀W₀'s have that energy too, so a level just beyond another method's edge (a negative depth) can be inside a free sheet's gap. The screened hybrid's depths can be a few tenths of an eV too large, as its gap is mostly wider than G₀W₀'s and lacks spin–orbit coupling. A substrate or a dielectric would narrow the gap, and make donors and acceptors shallower. A carrier spreads over the cell if its mean weight on the outer half of the atoms is over 60% of that on all. A charge that is only such a carrier isn't counted, and a method that doesn't hold a charge has no value for its levels. A defect that is positive at mid-gap acts as a donor, and one that is negative as an acceptor, while a neutral one may still be a deep trap. There two charges are given where a level lies within 0.1 eV, and a neutral defect's spread carrier counts as given up. The screening length is 2π times the in-plane polarisability. One-electron levels are Kohn–Sham eigenvalues above that method's valence band, aligned by the far atoms with no charge correction. They're among the ten bands on either side of the last filled one, less those that spread over the cell. Without spin or spin–orbit coupling each holds two electrons. HSE06's solid reservoirs have r²SCAN+rVV10's cells, which are scaled to its own minimum unless they hold layers, chains or molecules. In a limit that is rich in one of the host's elements, the monolayer sets the other's, and no further compound is considered. A method in which the monolayer is unstable against its elements has no such limits. Heights count from the bent sheet, and nearest atoms are in Å from the defect's middle, with z along the normal. Moments are Hirshfeld's. A small v is a vacancy.", "notes": ["At the charge -2, r²SCAN+rVV10 didn't hold a further electron at the defect.", "The charge +3 wasn't tried, and may be stable too."], "host_values": {"lattice_constants_Å": {"HSE06": [3.649], "r²SCAN+rVV10": [3.633], "rev-vdW-DF2": [3.629]}, "bonds_in_HSE06_Å": {"Hf–S": [2.55]}, "band_gap_eV": {"HSE06": 2.18, "screened hybrid": 3.05, "r²SCAN+rVV10": 1.63, "rev-vdW-DF2": 1.22, "r²SCAN+rVV10 with spin–orbit coupling": 1.56, "G₀W₀ from r²SCAN, on HSE06's structure": 3.04}, "valence_band_from_the_vacuum_eV": {"HSE06": -7.06, "screened hybrid": -7.5, "r²SCAN+rVV10": -6.71, "rev-vdW-DF2": -6.52, "r²SCAN+rVV10 with spin–orbit coupling": -6.64}, "static_screening_length_in_r²SCAN+rVV10_Å": 101.8, "carriers_trapped_by_the_perfect_sheet": {"about": "In the same cells and methods, the sheet with no defect was searched for a pair of holes or of electrons that traps itself, from joined atoms and broken bonds, and in HSE06 for a single carrier, from a few distortions. A positive depth means that they are lower trapped than in the band, and a negative one that the state is metastable. No barrier to trapping was calculated, and none of this was checked against a measurement.", "states": [{"carriers": "two holes", "structure_in_HSE06": "Of the host's atoms, these have drawn together: S–S from 3.65 to 2.09 Å. Of the host's atoms, these have drawn apart: Hf–S from 2.55 to 3.66 Å (×2). The sheet bends by 0.2 Å across the cell.", "transition": "(+2/0)", "above_the_valence_band_eV": {"HSE06": -0.27, "screened hybrid": 0.06, "r²SCAN+rVV10": -0.7}}]}, "formation_energy_eV_per_formula_unit": {"HSE06": -5.32, "r²SCAN+rVV10": -5.21, "rev-vdW-DF2": -4.72}}, "formation_energy_when_neutral_eV": {"caution": "Some of these results are doubtful; see the notes after them.", "from bcc Nb": {"HSE06": 2.05, "r²SCAN+rVV10": 2.2, "rev-vdW-DF2": 1.99}, "notes_on_the_results": {"caution": ["The defect overlaps its images, so this value depends on the cell's size. In r²SCAN+rVV10 it moves by +0.13 eV from Γ to the zone's boundary."]}}, "energy_released_as_the_free_neutral_atom_joins_the_sheet_eV": {"HSE06": 4.1, "r²SCAN+rVV10": 4.56, "rev-vdW-DF2": 5.35}, "charge_with_the_Fermi_level_at_mid_gap": {"HSE06": "+2 or +1", "screened hybrid": "+2 or +1", "r²SCAN+rVV10": "+1 or 0", "rev-vdW-DF2": "+1 or 0"}, "charges_stable_within_the_gap": {"HSE06": [2, 1, 0, -1], "screened hybrid": [2, 1, 0, -1]}, "charge_transition_levels": [{"transition": "(+2/+1)", "from_the_vacuum_eV": {"HSE06": -6.06, "screened hybrid": -6.06, "r²SCAN+rVV10": -6.11, "rev-vdW-DF2": -6.38, "r²SCAN+rVV10 with spin–orbit coupling": -6.1}, "above_the_valence_band_eV": {"HSE06": 1.0, "screened hybrid": 1.44, "r²SCAN+rVV10": 0.6, "rev-vdW-DF2": 0.14, "r²SCAN+rVV10 with spin–orbit coupling": 0.54}, "below_the_conduction_band_eV": {"HSE06": 1.19, "screened hybrid": 1.62, "r²SCAN+rVV10": 1.02, "rev-vdW-DF2": 1.08, "r²SCAN+rVV10 with spin–orbit coupling": 1.03}}, {"transition": "(+1/0)", "from_the_vacuum_eV": {"HSE06": -5.8, "screened hybrid": -5.79, "r²SCAN+rVV10": -5.83, "rev-vdW-DF2": -6.01, "r²SCAN+rVV10 with spin–orbit coupling": -5.83}, "above_the_valence_band_eV": {"HSE06": 1.26, "screened hybrid": 1.7, "r²SCAN+rVV10": 0.87, "rev-vdW-DF2": 0.51, "r²SCAN+rVV10 with spin–orbit coupling": 0.81}, "below_the_conduction_band_eV": {"HSE06": 0.92, "screened hybrid": 1.35, "r²SCAN+rVV10": 0.75, "rev-vdW-DF2": 0.71, "r²SCAN+rVV10 with spin–orbit coupling": 0.75}}, {"transition": "(0/-1)", "from_the_vacuum_eV": {"HSE06": -5.47, "screened hybrid": -5.49, "r²SCAN+rVV10": -5.5, "rev-vdW-DF2": -5.65, "r²SCAN+rVV10 with spin–orbit coupling": -5.5}, "above_the_valence_band_eV": {"HSE06": 1.59, "screened hybrid": 2.01, "r²SCAN+rVV10": 1.21, "rev-vdW-DF2": 0.87, "r²SCAN+rVV10 with spin–orbit coupling": 1.14}, "below_the_conduction_band_eV": {"HSE06": 0.6, "screened hybrid": 1.05, "r²SCAN+rVV10": 0.42, "rev-vdW-DF2": 0.35, "r²SCAN+rVV10 with spin–orbit coupling": 0.42}}], "agreement_of_the_methods": "HSE06, r²SCAN+rVV10 and rev-vdW-DF2 agree on the sign of the formation energy from the elements, and span 0.21 eV, or 10% of the largest. HSE06, screened hybrid, r²SCAN+rVV10 and rev-vdW-DF2 agree on its charge at mid-gap, though a level lies close to there. From the vacuum, the 4 functionals' (+2/+1) levels span 0.32 eV, or 15% of HSE06's gap. From the vacuum, the 4 functionals' (+1/0) levels span 0.22 eV, or 10% of HSE06's gap. From the vacuum, the 4 functionals' (0/-1) levels span 0.18 eV, or 8% of HSE06's gap.", "states": [{"charge": 2, "method": "HSE06", "net_spin_μB": 3, "structure": "One Nb lies 1.11 Å beyond the sheet's outer plane of atoms, in line with a site of S on the sheet's far side along the normal, with 3 S at 2.40 Å and 3 Hf at 3.39 Å.", "largest_moments_μB": ["Nb 2.11", "S 0.13", "S 0.13", "S 0.13", "Hf 0.06", "Hf 0.06", "Hf 0.06"], "Bader_charges_e": ["Nb +1.36"], "one_electron_levels_in_the_gap_eV": {"HSE06": ["0.22: up, filled, 61% on Nb, 34% on S, 5% on Hf", "0.48 (×2): up, filled, 50% on Nb, 41% on S, 9% on Hf", "2.01 (×2): down, empty, 50% on Hf, 42% on S, 8% on Nb", "2.05: down, empty, 51% on Hf, 42% on S, 7% on Nb"], "r²SCAN+rVV10 with spin–orbit coupling": ["0.13: filled", "0.42 (×2): filled", "1.37 (×2): empty", "1.41: empty"]}, "charge_correction_eV": 2.18, "nearest_atoms": ["Nb 0.00 0.00 2.52", "S 1.86 1.07 1.46", "S 0.00 -2.15 1.46", "S -1.86 1.08 1.46", "Hf 0.00 2.16 -0.09", "Hf -1.87 -1.08 -0.09", "Hf 1.87 -1.08 -0.09", "S 0.00 0.00 -1.43"], "next_states_found": [{"higher_by_eV": {"HSE06": 0.02}, "net_spin_μB": 3, "structure": "One Nb lies 1.33 Å beyond the sheet's outer plane of atoms, in line with a site of Hf along the normal, with 3 S at 2.44 Å and 1 Hf at 3.05 Å. The sheet bends by 0.2 Å across the cell."}]}, {"charge": 1, "method": "HSE06", "net_spin_μB": 2, "structure": "One Nb lies 0.95 Å beyond the sheet's outer plane of atoms, in line with a site of S on the sheet's far side along the normal, with 3 S at 2.37 (×2) and 2.39 Å and 3 Hf at 3.00 and 3.29 (×2) Å.", "largest_moments_μB": ["Nb 1.39", "S 0.12", "Hf 0.08", "Hf 0.08", "S 0.07", "S 0.07"], "Bader_charges_e": ["Nb +1.20"], "one_electron_levels_in_the_gap_eV": {"HSE06": ["0.27: up, filled, 57% on Nb, 33% on S, 9% on Hf", "0.61: up, filled, 40% on Nb, 40% on S, 20% on Hf", "0.64: up, filled, 43% on Nb, 43% on S, 14% on Hf", "0.98: down, filled, 36% on S, 33% on Nb, 31% on Hf", "1.91: down, empty, 44% on Hf, 41% on S, 15% on Nb", "1.95: down, empty, 46% on Hf, 42% on S, 12% on Nb"], "r²SCAN+rVV10 with spin–orbit coupling": ["0.14: filled", "0.50 (×2): filled", "0.78: filled", "1.26: empty", "1.29: empty"]}, "charge_correction_eV": 0.61, "nearest_atoms": ["Nb 0.00 0.00 2.39", "S 0.14 -2.20 1.51", "S -1.83 1.22 1.51", "S 1.92 1.11 1.50", "Hf -1.70 -0.98 0.12", "Hf 0.07 2.19 -0.06", "Hf 1.94 -1.03 -0.06", "S 0.06 0.04 -1.41"], "next_states_found": [{"higher_by_eV": {"HSE06": 0.04}, "net_spin_μB": 2, "structure": "One Nb lies 0.90 Å beyond the sheet's outer plane of atoms, in line with a site of S on the sheet's far side along the normal, with 3 S at 2.37 Å and 3 Hf at 3.10 and 3.12 (×2) Å."}, {"higher_by_eV": {"HSE06": 0.14}, "net_spin_μB": 2, "structure": "One Nb lies 1.20 Å beyond the sheet's outer plane of atoms, in line with a site of Hf along the normal, with 3 S at 2.43 Å and 1 Hf at 2.75 Å."}]}, {"charge": 0, "method": "HSE06", "net_spin_μB": 1, "structure": "One Nb lies 0.87 Å beyond the sheet's outer plane of atoms, in line with a site of S on the sheet's far side along the normal, with 3 S at 2.37 Å and 3 Hf at 2.98 (×2) and 3.20 Å.", "largest_moments_μB": ["Nb 0.61", "Hf 0.10", "S 0.06", "S 0.06"], "Bader_charges_e": ["Nb +1.03"], "one_electron_levels_in_the_gap_eV": {"HSE06": ["0.52: up, filled, 46% on Nb, 35% on S, 20% on Hf", "0.69: up, filled, 41% on S, 37% on Nb, 21% on Hf", "0.74: up, filled, 38% on S, 36% on Nb, 26% on Hf", "0.75: down, filled, 39% on Nb, 35% on S, 26% on Hf", "0.93: down, filled, 37% on S, 33% on Nb, 31% on Hf", "1.79: down, empty, 42% on Hf, 40% on S, 19% on Nb"], "r²SCAN+rVV10 with spin–orbit coupling": ["0.37: filled", "0.52: filled", "0.57 (×2): filled", "0.77: filled", "1.15: empty"]}, "nearest_atoms": ["Nb 0.00 0.00 2.33", "S 1.98 1.03 1.54", "S 0.10 -2.23 1.54", "S -1.93 1.12 1.53", "Hf 0.04 1.97 0.10", "Hf -1.69 -1.02 0.10", "Hf 1.85 -1.07 -0.05", "S 0.03 -0.02 -1.49"], "next_states_found": [{"higher_by_eV": {"HSE06": 0.1}, "net_spin_μB": 1, "structure": "One Nb lies 0.83 Å beyond the sheet's outer plane of atoms, in line with a site of S on the sheet's far side along the normal, with 3 S at 2.38 Å and 3 Hf at 3.04 (×2) and 3.06 Å."}]}, {"charge": -1, "method": "HSE06", "net_spin_μB": 0, "structure": "One Nb lies 0.85 Å beyond the sheet's outer plane of atoms, in line with a site of S on the sheet's far side along the normal, with 3 S at 2.37 Å and 3 Hf at 2.98 Å.", "Bader_charges_e": ["Nb +0.91"], "one_electron_levels_in_the_gap_eV": {"HSE06": ["0.67: filled, 40% on Nb, 34% on S, 26% on Hf", "0.91 (×2): filled, 37% on S, 33% on Nb, 31% on Hf"], "r²SCAN+rVV10 with spin–orbit coupling": ["0.48 (×2): filled", "0.72 (×4): filled"]}, "charge_correction_eV": 0.35, "nearest_atoms": ["Nb 0.00 0.00 2.31", "S 1.94 1.12 1.54", "S 0.00 -2.24 1.54", "S -1.94 1.12 1.55", "Hf 1.72 -0.99 0.09", "Hf -1.73 -1.00 0.09", "Hf 0.00 2.00 0.09", "S 0.00 0.00 -1.49"]}], "lowest_neutral_shapes_of_the_search": [{"method": "r²SCAN+rVV10, roughly, in the small cell", "above_the_lowest_eV": 0.0, "net_spin_μB": 1, "structure": "One Nb lies 0.87 Å beyond the sheet's outer plane of atoms, in line with a site of S on the sheet's far side along the normal, with 3 S at 2.37 Å and 3 Hf at 2.99 (×2) and 3.19 Å."}, {"method": "r²SCAN+rVV10, roughly, in the small cell", "above_the_lowest_eV": 0.84, "net_spin_μB": 1, "structure": "One Nb lies 1.11 Å beyond the sheet's outer plane of atoms, in line with a site of Hf along the normal, with 3 S at 2.40 Å and 1 Hf at 2.66 Å."}, {"method": "r²SCAN+rVV10, roughly, in the small cell", "above_the_lowest_eV": 1.0, "net_spin_μB": 1, "structure": "One Nb lies 0.68 Å beyond the sheet's outer plane of atoms, in a hollow, with 3 S at 2.32 and 2.44 (×2) Å and 3 Hf at 2.67, 3.48 and 3.74 Å. Of the host's atoms, these have drawn apart: Hf–S from 2.54 to 3.92 Å."}], "run_times": ["r²SCAN+rVV10 single point in our DFT code (36 atoms): 14 s on 4 vCPUs (AMD EPYC).", "r²SCAN+rVV10 rough relaxations of the search, up to eight in turn, in our DFT code, 18 runs (37 atoms): 68 to 5,146 s each on 4 vCPUs (AMD EPYC 9755).", "relaxations with a learned potential, and not DFT (37 atoms): 3 s on one shared H100.", "r²SCAN+rVV10 single point in our DFT code, 6 runs (108 to 109 atoms): 43 to 382 s each on 16 vCPUs (AMD EPYC, AMD EPYC 9755).", "r²SCAN+rVV10 relaxation in our DFT code, 13 runs (109 atoms): 156 to 782 s each on 16 vCPUs (AMD EPYC 9755, Intel Xeon 6975P-C).", "HSE06 single point in our DFT code (108 atoms): 17 s on one H200.", "HSE06 relaxation in our DFT code, 15 runs (109 atoms): 14 to 48 s each on one H100.", "HSE06 search for a lower electronic state in our DFT code, 6 runs (109 atoms): 35 to 165 s each on one H100.", "r²SCAN+rVV10 search for a lower electronic state in our DFT code, 5 runs (109 atoms): 469 to 3,693 s each on 16 vCPUs (AMD EPYC 9755).", "screened hybrid single point in our DFT code (108 atoms): 38 s on one H200.", "screened hybrid single point with a search for a lower electronic state in our DFT code, 4 runs (109 atoms): 50 to 139 s each on one H100.", "rev-vdW-DF2 single point in our DFT code (108 atoms): 30 s on 16 vCPUs (AMD EPYC).", "rev-vdW-DF2 relaxation with a search for a lower electronic state in our DFT code, 4 runs (109 atoms): 145 to 439 s each on 16 vCPUs (AMD EPYC 9755).", "r²SCAN+rVV10 spin–orbit single point in our DFT code (108 atoms): 22 s on one H100.", "r²SCAN+rVV10 spin–orbit single point with a search for a lower electronic state in our DFT code, 4 runs (109 atoms): 21 to 42 s each on one H100."]}